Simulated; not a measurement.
{"formula": "Hf2AsS2", "space_group": "R-3m", "property": "plasma frequency and Fermi velocity", "method": {"name": "r²SCAN+rVV10", "program": "The DFT code and BoltzTraP2 26.3.1", "known_error": "In our tests on 28 metals, its plasma frequencies missed the measured ones by 13% in the median and were mostly too high, most of all in the magnets Fe and FeSn, at 1.7 and 2.6 times the measured."}, "notes": ["BoltzTraP2 interpolated the bands from 595 irreducible k-points. The sums over the Fermi surface are at 300 K, without spin–orbit coupling. The plasma frequency is Drude's, unscreened. All electrons are taken to have one mean free path λ, which isn't calculated. Correlations that make electrons heavier are left out."], "structure": {"cell": {"a": 3.691, "c": 27.031}, "sites": [["Hf", "6c", 0, 0, 0.3938], ["As", "3a", 0, 0, 0], ["S", "6c", 0, 0, 0.2215]], "relaxed_in": "r²SCAN+rVV10", "starting_structure": "a calculated one from the Alexandria database"}, "values": {"plasma_frequency_eV": 3.51, "rms_fermi_velocity_1e5_m_per_s": 5.67, "resistivity_times_mean_free_path_1e-16_ohm_m2": 23.1, "lowest_plasma_frequency_eV": 0.82, "highest_plasma_frequency_eV": 4.26, "resistivity_times_mean_free_path_along_best_axis_1e-16_ohm_m2": 15.7, "resistivity_times_mean_free_path_along_worst_axis_1e-16_ohm_m2": 410}, "ground_state": {"method": "r²SCAN+rVV10", "program": "dft", "energy_above_hull_meV_per_atom": 54, "magnetic_order": "none"}, "notes_on_the_results": {"notes": ["The plasma frequency is 4.26 eV in the ab plane and 0.82 along c, with a root mean square of 3.51. On their own k-mesh, these sums have 0.31 states per eV and atom at the Fermi level.", "The resistivity times λ is 15.7 × 10⁻¹⁶ Ω m² in the ab plane and 410 along c, with a harmonic mean of 23.1."]}, "run_times": {"this_property": ["r²SCAN+rVV10 single point with band energies (5 atoms, 512 k-points, bands at 88 k-points): 15 s on 4 vCPUs (AMD EPYC).", "r²SCAN+rVV10 single point with band energies, 4 runs (5 atoms, 512 k-points): from 8 s (bands at 256 k-points) to 13 s (bands at 595 k-points) on 16 vCPUs (AMD EPYC), summing to 39 s.", "BoltzTraP2, band interpolation and Boltzmann transport, 3 runs (5 atoms, 3 bands): from 3 s (88 irreducible k-points) to 4 s (595 irreducible k-points) on 4 vCPUs (Intel Xeon), summing to 10 s.", "Together these used 12 vCPU-minutes."]}}